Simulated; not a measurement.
{"formula": "Nb6C5", "space_group": "C2/m", "property": "lattice thermal conductivity", "of": {"temperature_K": 300}, "method": {"name": "the phonons' Boltzmann equation with three-phonon, four-phonon and isotope scattering but none by electrons, and wave-like tunnelling between branches, on forces from r²SCAN", "program": "The DFT code, phono3py 4.13 and FourPhonon 1.3, with our own scripts for the force constants", "known_error": "In our test on six metals, against the lattice's part in published calculations that have the electrons' scattering, three came within 15% and three were about 2 to 4 times too high, and four carbides and nitrides that we checked for their high values were 4 to 9 times too high."}, "notes": ["The conductivity is a mean over directions, for the perfect lattice as it is at 0 K, whether or not that survives to this temperature.", "The force constants were fitted to the forces in 128 randomly displaced supercells, without the long-range forces of Born charges, which need a gap.", "In r²SCAN the crystal has no gap, or one of under 0.1 eV. Heat that electrons carry, which is most of a good metal's, is left out, and so is their scattering of phonons. In our test, InAs, InSb and black phosphorus, whose calculated gaps are under 0.1 eV, came within 13% of their measured conductivities. Cu, TiC and θ-TaN came within 15% of the lattice's part in published calculations that have that scattering, but W was 4 times as high. Al was about 2 to 3.5 times as high as published even without it.", "The strongest bonds set the cubic forces' share, which says little of a loosely held atom.", "The carriers' medians are weighted by the heat that each mode carries, and that of the free path needn't be the product of the other two. These medians follow whichever modes still carry the heat, so more scattering can raise them.", "Branches are counted from the lowest at each wavevector.", "The phonons' mesh has 810 wavevectors, and a listed mode's share of the heat is that of all its equivalent wavevectors together. The modes nearest Γ also stand for the longer waves that the mesh misses, so their shares, and those of the lowest frequencies, depend on the mesh.", "The grains' walls are taken to scatter every phonon.", "This cell is nearly made up of copies of a smaller one, whose branches it folds together, so tunnelling's share isn't settled. In our test, on structures that a learned potential relaxed and with its forces, practically pure MgO, Si and AlN in cells of 16 to 64 atoms got 11 to 25% less conductivity than in their own cells, and up to 22% of it counted as tunnelling, against under 1%.", "The heat capacity and the diffusivity too are the vibrations' alone.", "The supercells' electrons are smeared by 0.2 eV, which weakens any anomaly that comes from the Fermi surface.", "Wavevectors q are in the reciprocal axes of the conventional cell."], "caution": "Some of these results are doubtful; see the notes after them.", "structure": {"cell": {"a": 5.489, "b": 9.495, "c": 5.479, "beta": 109.68}, "sites": [["Nb", "4i", 0.2358, 0, 0.7644], ["Nb", "8j", 0.2404, 0.1765, 0.2466], ["C", "2a", 0, 0, 0], ["C", "4g", 0, 0.3332, 0], ["C", "4h", 0, 0.1647, 0.5]], "relaxed_in": "r²SCAN", "starting_structure": "a measured one from the Crystallography Open Database"}, "values": {"conductivity_W_per_m_K": 56, "conductivity_by_axis_W_per_m_K": {"a": 59, "b": 50, "c": 60}, "isotopically_pure_conductivity_W_per_m_K": 57, "conductivity_in_100_nm_grains_W_per_m_K": 25, "lattice_thermal_diffusivity_mm2_per_s": 22, "isochoric_heat_capacity_MJ_per_m3_K": 2.51, "heat_carriers": {"median_free_path_nm": 130, "median_speed_km_per_s": 2.6, "median_lifetime_ps": 58, "percent_of_heat_capacity_that_carries_half_the_heat": 6.0}, "frequency_below_which_heat_is_carried_cm-1": {"50%": 143, "90%": 218}, "percent_of_heat_by_frequency_cm-1": {"0 to 50": 6, "50 to 75": 8, "75 to 100": 7, "100 to 125": 15, "125 to 150": 19, "150 to 175": 9, "175 to 200": 14, "200 to 225": 16, "225 to 250": 4, "over 250": 2}, "percent_of_heat_by_branch": {"1": 23, "2": 17, "3": 19, "4": 3, "5": 3, "6": 4, "7 to 33": 31}, "modes_that_carry_the_most_heat": [{"branch": 3, "at": "q = (0, 0, 1/9)", "equivalent_wavevectors": 2, "frequency_cm-1": 56, "speed_km_per_s": 7.6, "lifetime_ps": 120, "percent_of_heat": 1.7}, {"branch": 3, "at": "q = (1/9, 0, 0)", "equivalent_wavevectors": 2, "frequency_cm-1": 54, "speed_km_per_s": 7.3, "lifetime_ps": 87, "percent_of_heat": 1.1}, {"branch": 3, "at": "q = (1/9, 1/5, −1/9)", "equivalent_wavevectors": 4, "frequency_cm-1": 81, "speed_km_per_s": 6.9, "lifetime_ps": 44, "percent_of_heat": 0.9}, {"branch": 1, "at": "q = (1/9, 1/5, 0)", "equivalent_wavevectors": 4, "frequency_cm-1": 44, "speed_km_per_s": 4.3, "lifetime_ps": 110, "percent_of_heat": 0.9}, {"branch": 1, "at": "q = (0, 1/5, 1/9)", "equivalent_wavevectors": 4, "frequency_cm-1": 45, "speed_km_per_s": 4.4, "lifetime_ps": 110, "percent_of_heat": 0.9}, {"branch": 3, "at": "q = (0, 1/5, 0)", "equivalent_wavevectors": 2, "frequency_cm-1": 54, "speed_km_per_s": 7.4, "lifetime_ps": 53, "percent_of_heat": 0.7}, {"branch": 1, "at": "q = (1/9, 0, −1/9)", "equivalent_wavevectors": 2, "frequency_cm-1": 34, "speed_km_per_s": 4.2, "lifetime_ps": 170, "percent_of_heat": 0.7}, {"branch": 3, "at": "q = (1/9, 2/5, −1/9)", "equivalent_wavevectors": 4, "frequency_cm-1": 115, "speed_km_per_s": 5.9, "lifetime_ps": 64, "percent_of_heat": 0.7}], "heat_capacity_weighted_anharmonic_linewidth_percent_of_frequency": 0.13, "cubic_forces_at_classical_thermal_displacements_percent_of_harmonic": 11, "four_phonon_percent_of_heat_carrying_phonons_scattering": 13, "tunnelling_percent_of_conductivity": null}, "ground_state": {"method": "r²SCAN", "program": "dft", "energy_above_hull_meV_per_atom": 0, "magnetic_order": "none"}, "notes_on_the_results": {"notes": ["Its phonons live so long that scattering by electrons, which is left out, may well dominate. So the conductivity may be several times too high, and fall too fast with temperature.", "The conductivity would be 20% higher without four-phonon scattering, and unchanged in the relaxation-time approximation.", "Our own correction for the longest sound waves, which phono3py's mesh samples poorly, gives 5% of the conductivity.", "A separate calculation of its harmonic spectrum, by frozen waves, found no imaginary mode at its own wavevectors.", "The remaining notes are on the crystal's structure and ground state.", "Learned potentials relaxed some other structures of this formula and put them higher, and DFT didn't calculate them, so one may still be lower."]}, "run_times": {"this_property": ["Drawing of randomly displaced supercells: 2 s on 4 vCPUs (AMD EPYC).", "r²SCAN single point, 132 runs: from 10 s (33 atoms, 36 k-points) to 99 s (55 atoms, 84 k-points) on 16 vCPUs, summing to 56 min.", "phono3py and FourPhonon, phonon Boltzmann transport with three-phonon scattering and randomly sampled four-phonon processes, after a fit of force constants to given forces (11 atoms, 810 three-phonon q-points): 6.4 min on 16 vCPUs (AMD EPYC).", "Together these used 17 vCPU-hours."]}}